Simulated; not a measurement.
{"formula": "K2SrFeO4", "space_group": "I-4", "property": "effective masses", "method": {"name": "r²SCAN+U without spin–orbit coupling or phonons, as the bare bands' conductivity masses, averaged over each edge's carriers at 300 K", "program": "The DFT code and BoltzTraP2 26.3.1"}, "notes": ["A carrier's mass is the harmonic mean over directions.", "The distance to the next band is the least at one k-point, among the states within 0.1 eV of the edge.", "The moments are held in their order, which a real crystal may have lost at 300 K. Another order, even of nearly the same energy, can halve or double a heavy mass.", "Values are capped at 50 mₑ. A heavier mass is only rough, and the interpolation's noise can make it far too light.", "The magnetic cell is 4 times as large as the crystal's primitive cell. That folds the bands, so the next band can be the same one, brought from another wavevector.", "These masses can depend strongly on the U, and with the same U two codes differed by a quarter in one of our tests. Real carriers in such a crystal may hop as small polarons, which are left out.", "The remaining notes are on the crystal's structure and ground state.", "In our tests on oxides, the gap in r²SCAN with a U missed measured ones by 0.5 eV on average, and was about as often too wide as too narrow.", "r²SCAN+U can choose the wrong magnetic order, or give one to a crystal that really has none."], "caution": "Some of these results are doubtful; see the notes after them.", "structure": {"cell": {"a": 6.104, "c": 7.405}, "sites": [["K", "2a", 0, 0, 0], ["K", "2c", 0, 0.5, 0.25], ["Sr", "2b", 0, 0, 0.5], ["Fe", "2d", 0, 0.5, 0.75], ["O", "8g", 0.1774, 0.2909, 0.6603]], "relaxed_in": "r²SCAN+U (U = 2.5 eV on Fe)", "starting_structure": "a calculated one from the Alexandria database"}, "values": {"electron_mass_mₑ": 27, "electron_masses_by_direction_mₑ": {"in the ab plane": 26, "along c": 29}, "electron_density_of_states_mass_mₑ": 12, "effective_density_of_conduction_states_at_300_K_per_cm3": 1e+21, "distance_to_the_next_conduction_band_of_its_spin_eV": 0.0, "hole_mass_mₑ": 11, "hole_masses_by_direction_mₑ": {"in the ab plane": 7.7, "along c": "over 50"}, "hole_density_of_states_mass_mₑ": 16, "effective_density_of_valence_states_at_300_K_per_cm3": 1.7e+21, "distance_to_the_next_valence_band_of_its_spin_eV": 0.0}, "ground_state": {"method": "r²SCAN+U", "program": "dft", "energy_above_hull_meV_per_atom": 66, "magnetic_order": "antiferromagnetic"}, "notes_on_the_results": {"notes": ["Holes: 7.65 mₑ in the ab plane and 340 along c, with a harmonic mean of 11.3. Their density-of-states mass, with all bands and valleys, is 16.4 mₑ. Two bands of one spin meet at the edge, to within 5 meV.", "The gap of these bands, 1.84 eV, is well under HSE06's, 3.11, but HSE06 can overstate the gaps of such compounds, so either may be the nearer."], "on_the_method": {"known_error": "We have no test on magnets or on bands as narrow as its electrons' and holes', whose masses depend strongly on the functional and the U, and whose real carriers often hop as small polarons."}}, "run_times": {"this_property": ["r²SCAN+U single point with band energies, 5 runs (32 atoms, 72 k-points, spin-polarised): from 14 s (bands at 1 k-point) to 7.9 min (bands at 320 k-points) on 16 vCPUs, summing to 14 min.", "BoltzTraP2, band interpolation and Boltzmann transport (32 atoms, 26 bands, 109 irreducible k-points): 6 s on 4 vCPUs (AMD EPYC).", "Together these used 3.8 vCPU-hours."]}}